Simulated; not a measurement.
{"formula": "Ba6Sr2RhAu", "space_group": "Fm-3m", "property": "electric field gradients and quadrupole couplings", "method": {"name": "r²SCAN", "program": "dft", "known_error": "In our tests on 74 crystals, 83 quadrupole couplings of various elements lay typically 10% from the measured ones, and within 25% four times in five, though small ones can be far off."}, "notes": ["The gradients are for atoms at rest. Vzz is the tensor's principal value of largest size. A coupling is the size of eQVzz/h, for the isotope's tabulated quadrupole moment Q (Stone, IAEA, INDC(NDS)-0833, 2021).", "Spin–orbit coupling is left out, which can move the gradients at and beside Au. In our tests it moved some heavy elements' by next to nothing, and Bi's in Bi₂Se₃ by over half."], "values": {"sites": {"Ba": {"Vzz_1e21_V_per_m2": -6.68, "asymmetry": 0.0, "Vzz_axis": "along ⟨100⟩ (along its bonds to Au and Rh)", "isotope": "137Ba", "quadrupole_coupling_size_MHz": 38.1, "highest_NQR_line_MHz": 19.1}, "Sr": {"Vzz_1e21_V_per_m2": 0.0}, "Rh": {"Vzz_1e21_V_per_m2": 0.0}, "Au": {"Vzz_1e21_V_per_m2": 0.0}}}, "structure": {"cell": {"a": 12.793}, "sites": [["Ba", "24e", 0.2408, 0, 0], ["Sr", "8c", 0.25, 0.25, 0.25], ["Rh", "4a", 0, 0, 0], ["Au", "4b", 0.5, 0.5, 0.5]], "relaxed_in": "r²SCAN", "starting_structure": "a calculated one from the Alexandria database"}, "ground_state": {"method": "r²SCAN", "program": "dft", "energy_above_hull_meV_per_atom": 35, "magnetic_order": "none"}, "notes_on_the_results": {"notes": ["Among the atoms of Ba, Vzz lies along 3 different directions."]}, "run_times": {"this_property": ["r²SCAN single point with electric field gradients (10 atoms, 9×9×9 k-mesh): 14 s on 16 vCPUs (AMD EPYC).", "r²SCAN single point with electric field gradients (10 atoms, 7×7×7 k-mesh): 22 s on 4 vCPUs (AMD EPYC).", "Together these used 5.2 vCPU-minutes."]}}